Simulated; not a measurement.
{"formula": "ZnTe", "space_group": "P6_3mc", "property": "point defect", "of": {"defect": "Te vacancy", "site": ["Te", "2b", "1/3", "2/3", 0.8438]}, "method": {"name": "HSE06 supercell at one k-point, with the atoms held where r²SCAN+rVV10 left them after a search in PBEsol, and corrected for its size", "program": "VASP 6.6.1, with our DFT code for the band gap and the permittivities, and pydefect 0.10.1 for the correction", "known_error": "Seven anion vacancies' levels were 0.5 eV from measured ones on average."}, "notes": ["Charges from +2 to −2 were calculated, in a supercell of 112 atoms whose images lie 11.4 Å apart. There, at one mean-value k-point, away from Γ, VASP relaxed 15 defect structures with PBEsol, and then, with r²SCAN+rVV10, the best at each charge that the defect held. A relaxation stops, often at its first step in the second functional, once it is predicted to gain under 4 meV more in the first or 8 meV in the second, and that gain is counted. One that runs out of steps may have up to 50 meV left. The size correction (after Kumagai and Oba) uses a static permittivity of 10.2 to 10.3 by axis. Of three sites it is on the one that is lowest at a charge of +2, by 0.03 and 0.06 eV in PBEsol. Its other charges were started only there, and on another site its levels may differ. Of the four sites that Te has, only three were calculated.", "Only the nearest neighbours are listed, so longer bonds may be left out.", "The remaining notes are on the crystal's structure and ground state.", "A crystal with this formula and space group has been made, but this one began from another, predicted structure, and needn't have the same arrangement of atoms.", "The gap in r²SCAN+rVV10 is typically 20 to 30% too narrow, by our tests.", "With spin–orbit coupling a gap in r²SCAN+rVV10 is usually too narrow, so it needn't be nearer the real one than the gap without."], "caution": "Some of these results are doubtful; see the notes after them.", "structure": {"cell": {"a": 4.297, "c": 28.127}, "sites": [["Zn", "2a", 0, 0, 0], ["Zn", "2b", "1/3", "2/3", 0.1248], ["Zn", "2b", "1/3", "2/3", 0.3752], ["Zn", "2b", "1/3", "2/3", 0.7499], ["Te", "2a", 0, 0, 0.0936], ["Te", "2b", "1/3", "2/3", 0.2184], ["Te", "2b", "1/3", "2/3", 0.4687], ["Te", "2b", "1/3", "2/3", 0.8438]], "relaxed_in": "r²SCAN+rVV10", "starting_structure": "a guess, made by putting other elements into another crystal's structure, and relaxing or resizing it with learned potentials"}, "values": {"host_band_gap_eV": 2.33, "stable_charges": [2, 0, -2], "further_charges_may_be_stable": true, "transition_levels": [{"charges": "+2/0", "above_valence_band_eV": 0.9, "below_conduction_band_eV": 1.43}, {"charges": "0/-2", "above_valence_band_eV": 1.65, "below_conduction_band_eV": 0.68}]}, "ground_state": {"method": "r²SCAN+rVV10", "program": "our DFT code", "energy_above_hull_meV_per_atom": 0, "magnetic_order": "none"}, "notes_on_the_results": {"notes": ["VASP then ran HSE06 on five of the defect's structures and on the perfect cell, with the atoms held. Those are the states that were stable in r²SCAN or might become so, and the hybrid hasn't tested any other charge. The valence-band top is the perfect cell's highest level, moved by r²SCAN's step from its k-point to the true top, and the gap of 2.3 eV is HSE06's by our DFT code. These values leave out spin–orbit coupling, which narrows the ground state's gap by 0.27 eV.", "As the Fermi level rises through the gap, the defect's charge goes from +2 to 0, then −2. (+2/0) lies 0.90 eV above the valence-band top and 1.43 eV below the conduction-band bottom. It takes more than one electron at once (negative U), and there the charge +1 lies 0.49 eV higher. (0/−2) lies 1.65 eV above the valence-band top and 0.68 eV below the conduction-band bottom. It takes more than one electron at once (negative U), and there the charge −1 lies 0.22 eV higher.", "Counting from the valence-band top, the study from r²SCAN+rVV10's energies, in the same gap, has (+2/0) at 0.81 eV; (0/−2) at 1.47 eV.", "At a charge of +2, its 4 nearest Zn (at first 2.64 Å away) move about 0.6 Å outwards. At a charge of 0, one Zn atom nearby moves 1.0 Å towards the site, and then has 1 Zn at 2.53 Å and 2 Te at 2.77 Å, while 2 other Zn atoms move 0.5 to 0.8 Å. At a charge of −2, one Zn atom nearby moves 1.3 Å towards the site, and then has 1 Zn at 2.45 Å and 2 Te at 2.79 to 2.84 Å, while 2 other Zn atoms move 0.9 to 1.0 Å towards the site.", "The study in r²SCAN has these doubts, which the hybrid hasn't tested. With the Fermi level at the conduction-band bottom, Zn on Te's site and a distant vacancy of Zn together cost 0.7 eV less, so there this vacancy may turn into such a pair.", "Another form of this crystal is 1 meV per atom lower, so this one may be unstable to a distortion that this supercell can't hold."]}, "run_times": {"this_property": ["Our DFT code, r²SCAN single point, 2 runs (16 atoms): 14 s (27 k-points) and 42 s (162 k-points) on 4 vCPUs (AMD EPYC).", "Our DFT code, r²SCAN single point with band energies (16 atoms, 27 k-points, bands at 32 k-points): 18 s on 16 vCPUs (AMD EPYC).", "Our DFT code, r²SCAN single point with band energies (16 atoms, 27 k-points, bands at 3 k-points): 12 s on 4 vCPUs (AMD EPYC).", "Our DFT code, HSE06 single point with band energies (16 atoms, 27 k-points, bands at 1 k-point): 2.3 min on 16 vCPUs (Intel Xeon).", "Our DFT code, r²SCAN single point with band energies (16 atoms, 49 k-points, bands at 4 k-points): 15 s on 4 vCPUs (Intel Xeon).", "Our DFT code, r²SCAN DFPT Γ-point phonons, permittivity and Born charges with their ground state (16 atoms, 49 k-points, 200-point k-mesh for the density and further k-points of its own for the field's response): 2.6 min on 16 vCPUs (Intel Xeon).", "pydefect, finite-size charge corrections, 20 runs: 2 to 4 s each on 4 vCPUs, summing to 51 s.", "Its runs, timed or not, include those on the perfect crystal, and the semilocal search for the defect's structures."]}}